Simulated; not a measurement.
{"formula": "Y3BiO3", "space_group": "C2/m", "property": "point defect", "of": {"defect": "Zr on Y's site", "site": ["Y", "4i", 0.1291, 0, 0.9038]}, "method": {"name": "HSE06 supercell at one k-point, with the atoms held where r²SCAN left them after a search in PBEsol, and corrected for its size", "program": "VASP 6.6.1, with our DFT code for the band gap and the permittivities, and pydefect 0.10.1 for the correction"}, "notes": ["Only the nearest neighbours are listed, so longer bonds may be left out."], "caution": "Some of these results are doubtful; see the notes after them.", "structure": {"cell": {"a": 13.114, "b": 3.897, "c": 11.737, "beta": 118.43}, "sites": [["Y", "4i", 0.1221, 0, 0.4403], ["Y", "4i", 0.1291, 0, 0.9038], ["Y", "4i", 0.3459, 0, 0.795], ["Bi", "4i", 0.3815, 0, 0.3197], ["O", "4i", 0.0623, 0, 0.1911], ["O", "4i", 0.3108, 0, 0.5922], ["O", "4i", 0.3374, 0, 0.9857]], "relaxed_in": "r²SCAN", "starting_structure": "a guess, made by putting other elements into another crystal's structure, and relaxing or resizing it with learned potentials"}, "values": {"host_band_gap_eV": 0.71, "stable_charges": [1, 0, -1, -3], "further_charges_may_be_stable": true, "transition_levels": [{"charges": "+1/0", "above_valence_band_eV": 0.2, "below_conduction_band_eV": 0.51}, {"charges": "0/-1", "above_valence_band_eV": 0.27, "below_conduction_band_eV": 0.45}, {"charges": "-1/-3", "above_valence_band_eV": 0.42, "below_conduction_band_eV": 0.29}]}, "ground_state": {"method": "r²SCAN", "program": "our DFT code", "energy_above_hull_meV_per_atom": 36, "magnetic_order": "none"}, "notes_on_the_results": {"notes": ["Charges from +1 to −3 were calculated, in a supercell of 70 atoms whose images lie 11.7 Å apart. There, at one mean-value k-point, away from Γ, VASP relaxed 21 defect structures with PBEsol, and then, with r²SCAN, the best at each charge that the defect held. A relaxation stops, often at its first step in the second functional, once it is predicted to gain under 4 meV more in the first or 8 meV in the second, and that gain is counted. One that runs out of steps may have up to 50 meV left. The size correction (after Kumagai and Oba) uses a static permittivity of 21 to 29 by axis. Of three sites it is on the one that is lowest at a charge of +1, by 0.00 and 0.13 eV in PBEsol. Its other charges were started only there, and on another site its levels may differ.", "VASP then ran HSE06 on five of the defect's structures and on the perfect cell, with the atoms held. Those are the states that were stable in r²SCAN or might become so, with any other spin that lay lowest in PBEsol but that neither of the two could hold, and the hybrid hasn't tested any other charge. The valence-band top is the perfect cell's highest level, moved by r²SCAN's step from its k-point to the true top, and the gap of 0.7 eV is HSE06's by our DFT code. These values leave out spin–orbit coupling, which hardly changes the ground state's gap.", "As the Fermi level rises through the gap, the defect's charge goes from +1 to 0, then −1, then −3. (+1/0) lies 0.20 eV above the valence-band top and 0.51 eV below the conduction-band bottom. (0/−1) lies 0.27 eV above the valence-band top and 0.45 eV below the conduction-band bottom. (−1/−3) lies 0.42 eV above the valence-band top and 0.29 eV below the conduction-band bottom. It takes more than one electron at once, but there the charge −2 lies 0.02 eV higher, so near that a negative U isn't shown.", "Counting from the valence-band top, the study from r²SCAN's energies, in the same gap, has (+1/0) at 0.12 eV; (0/−1) at 0.19 eV; (−1/−3) at 0.36 eV.", "At a charge of +1, it has 4 O at 2.06 to 2.29 Å, where Y had 4 O at 2.21 to 2.43 Å. At a charge of 0, with one unpaired electron and 64% of the atoms' spin on one Zr, it has 4 O at 2.09 to 2.29 Å, where Y had 4 O at 2.21 to 2.43 Å. At a charge of −1, it has 4 O at 2.05 to 2.40 Å, where Y had 4 O at 2.21 to 2.43 Å. At a charge of −3, it has 3 O at 2.05 to 2.28 Å, where Y had 4 O at 2.21 to 2.43 Å (of which 1 O is now 3.82 Å away), and lies 0.5 Å off the site, and one O atom has moved 1.0 Å away from the defect's site.", "Where Zr has a partly filled d or f shell, its levels are less sure, since its structures and spins come from semilocal functionals, and a hybrid too can misplace such a shell. That near the conduction-band bottom, and at so high a charge, (−1/−3) may not lie in the gap at all, given the error of the correction for the cell's size. Not every starting structure settled in the search for a distortion that traps a hole at a charge of −1, so a lower state at a charge of 0 may have been missed.", "The charge 0 is stable by only 0.04 eV, which is within this method's error, so it may not be stable at all.", "The remaining notes are on the crystal's structure and ground state.", "In r²SCAN, a gap as narrow as this crystal's is often half the real one, or less."], "on_the_method": {"known_error": "Twenty donors' levels were 0.13 eV from measured ones on average, but the eight deeper than 0.1 eV were 0.3 off and the worst 1.2."}}, "run_times": {"this_property": ["Our DFT code, r²SCAN single point (14 atoms, 36 k-points): 9 s on 4 vCPUs (AMD EPYC).", "Our DFT code, HSE06 single point with band energies, 2 runs (14 atoms, 81 k-points): 3.1 min (bands at 3 k-points) and 4.1 min (bands at 1 k-point) on 16 vCPUs (AMD EPYC).", "Our DFT code, r²SCAN single point with band energies (14 atoms, 100 k-points, bands at 4 k-points): 19 s on 4 vCPUs (AMD EPYC).", "Our DFT code, r²SCAN DFPT Γ-point phonons, permittivity and Born charges with their ground state (14 atoms, 108 k-points, 192-point k-mesh for the density and further k-points of its own for the field's response): 4.4 min on 16 vCPUs (AMD EPYC).", "pydefect, finite-size charge corrections, 26 runs: 2 to 4 s each on 4 vCPUs, summing to 60 s.", "Its runs, timed or not, include those on the perfect crystal, and the semilocal search for the defect's structures."]}}